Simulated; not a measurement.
{"formula": "La2Ir3Ga5", "space_group": "Ibam", "property": "optical response and colour of a metal", "method": {"name": "r²SCAN", "program": "dft", "known_error": "In our tests on 21 metals, its reflectance near 633 nm missed the measured one by 4 percentage points in the median, but by 19 to 28 in copper, TiN and AuAl₂, and in an earlier test by 38 in VN."}, "notes": ["The spectrum is that of independent particles, without local fields or spin–orbit coupling. The free electrons' damping isn't calculated, but taken as 0.1 eV. The transitions between bands are smeared by 0.1 eV, and their lifetimes, which would smooth peaks and dips, are left out.", "A reflectance is a flat surface's at normal incidence, and the colour is that of its mirror reflection in daylight. They and ε are means over polarisations. The film is free-standing and has that mean ε, and the sunlight is AM1.5G. The sphere is far smaller than the wavelength, and a value for a range is a mean over photon energy.", "r²SCAN misplaces the f levels of La, so the transitions from or to them are unreliable.", "The lowest plasmon is taken as the first energy at which ε₁ rises through zero with an ε₂ under 2, or under 5 if that zero is sharp. The strongest peak of energy loss can lie far higher. Over 8 eV ε₁ often grazes zero, so the plasmon can be many eV wide, and another zero could have counted. Its energy hasn't been tested against measurement."], "values": {"unscreened_plasma_energy_of_free_electrons_eV": 2.48, "least_unscreened_plasma_energy_over_polarisations_eV": 2.11, "polarisation_of_plasmon_and_onset": "along c", "lowest_plasmon_eV": 14.55, "interband_onset_eV": null, "reflectance_percent": {"450 nm": 41, "550 nm": 46, "633 nm": 47, "650 nm": 47}, "permittivity_at_633_nm": {"ε1": 3.6, "ε2": 16}, "interband_ε2": {"0.5 eV": 53, "0.75 eV": 36, "1 eV": 30, "1.25 eV": 24, "1.5 eV": 22, "2 eV": 16, "3 eV": 14, "5 eV": 11}, "colour_CIELAB": {"L*": 73, "a*": 1, "b*": 4, "C*": 5}, "sunlight_absorbed_by_an_opaque_piece_percent": 49, "daylight_through_a_10_nm_film_percent": 30, "width_of_hyperbolic_range_eV": 0.0, "absorption_of_a_small_sphere_in_water_um2_per_um3": {"400 to 700 nm": 15, "700 to 1350 nm": 6.0}, "mean_interband_ε2_from_800_to_2500_nm": 31}, "structure": {"cell": {"a": 10.206, "b": 12.706, "c": 5.844}, "sites": [["La", "8j", 0.228, 0.3643, 0], ["Ir", "4a", 0, 0, 0.25], ["Ir", "8j", 0.1009, 0.6455, 0], ["Ga", "4b", 0.5, 0, 0.25], ["Ga", "8g", 0, 0.2106, 0.25], ["Ga", "8j", 0.1635, 0.0936, 0]], "relaxed_in": "r²SCAN", "starting_structure": "a calculated one from the Alexandria database"}, "ground_state": {"method": "r²SCAN", "program": "dft", "energy_above_hull_meV_per_atom": 0, "magnetic_order": "none"}, "notes_on_the_results": {"notes": ["The free electrons' plasma energy is 2.48 eV (2.1 along a, 2.4 along b and 2.8 along c). The plasmon is given for light polarised along c, where the crystal conducts best. That polarisation's ε₁ first rises through zero at 0.87 eV, but with an ε₂ of 24 that is too damped to count as a plasmon. The lowest zero that is sharp, or has little loss, is the plasmon at 14.55 eV.", "For light polarised along c, the ε₂ of the transitions between bands is already over 1 at 0.3 eV, the lowest energy that is looked at, so no onset is given. A clear window, in which it stays under 1 just above the plasmon, is looked for only where the plasmon lies under 5 eV.", "At 633 nm, depending on the polarisation, it reflects 46% along a, 48% along b and 47% along c, a contrast of 2 points.", "The absorption of a small sphere of it in water has no strong, clear peak between 0.5 and 5 eV, but rises to 44 μm² per μm³ by 5 eV. The sphere's plasmon needs ε₁ near −3.5 and a small ε₂.", "From 1.04 eV to 1.82 eV, ε₁ is negative for one polarisation and positive for another, and that is the widest of several such stretches. But to count as hyperbolic it has to be larger in size than ε₂ in both, and no such range is 0.05 eV wide. Within that stretch it comes nearest at 1.60 eV, where ε is −2.8 + 20i along a, 0.56 + 19i along b and 4.5 + 19i along c."]}, "run_times": {"this_property": ["r²SCAN single point with independent-particle optics (20 atoms, 192 k-points, 96-point k-mesh for the optics, 327 bands, k·p interpolation between the k-points): 95 s on 16 vCPUs (AMD EPYC)."]}}